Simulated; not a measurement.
{"formula": "As2Se2S", "space_group": "C2/m", "property": "lattice thermal conductivity", "of": {"temperature_K": 300}, "method": {"name": "the phonons' Boltzmann equation with three-phonon, four-phonon and isotope scattering, and wave-like tunnelling between branches, on forces from r²SCAN+rVV10", "program": "The DFT code, phono3py 4.13 and FourPhonon 1.3, with our own scripts for the force constants", "known_error": "In our test of r²SCAN+rVV10 near 300 K on 14 crystals of layers or chains, and none of molecules, it was typically a factor of 1.4 from the measured value, and mostly too high."}, "notes": ["Se and S are ordered here on sites with like surroundings, over which a real sample may mix them at random. The conductivity is the ordered model's. Scattering by disorder is left out, so the disordered alloy's may be several times lower, above all where it mixes unlike masses.", "The conductivity is a mean over directions, for the perfect lattice as it is at 0 K, whether or not that survives to this temperature.", "The force constants were fitted to the forces in 142 randomly displaced supercells, with Born charges found by perturbation theory with r²SCAN.", "The strongest bonds set the cubic forces' share, which says little of a loosely held atom.", "The carriers' medians are weighted by the heat that each mode carries, and that of the free path needn't be the product of the other two. These medians follow whichever modes still carry the heat, so more scattering can raise them.", "The carriers' speed along a direction is only its part that way, and the figures that name no direction are of the mean.", "Branches are counted from the lowest at each wavevector.", "The phonons' mesh has 1,050 wavevectors, and a listed mode's share of the heat is that of all its equivalent wavevectors together. The modes nearest Γ also stand for the longer waves that the mesh misses, so their shares, and those of the lowest frequencies, depend on the mesh. The four-phonon rates are sampled at random, so the lifetime and share of a mode that is scattered mostly that way can be far off.", "Tunnelling between branches is in the conductivity, and is left out of the shares of the heat and of the medians.", "The grains' walls are taken to scatter every phonon. The values by axis within one grain have the bulk crystal's tunnelling.", "An element's sites are numbered in the order in which the structure lists them.", "Wavevectors q are in the reciprocal axes of the conventional cell."], "caution": "Some of these results are doubtful; see the notes after them.", "values": {"conductivity_W_per_m_K": 1.4, "conductivity_by_axis_W_per_m_K": {"a": 0.62, "b": 2.7, "c": 0.8}, "principal_conductivities_W_per_m_K": [0.54, 0.85, 2.7], "isotopically_pure_conductivity_W_per_m_K": 1.4, "conductivity_in_100_nm_grains_W_per_m_K": 1.2, "conductivity_by_axis_within_one_100_nm_grain_W_per_m_K": {"a": 0.46, "b": 2.5, "c": 0.65}, "frequency_below_which_heat_is_carried_in_100_nm_grains_cm-1": {"50%": 49, "90%": 108}, "percent_of_heat_by_the_lowest_three_branches_in_100_nm_grains": 53, "lattice_thermal_diffusivity_mm2_per_s": 0.83, "isochoric_heat_capacity_MJ_per_m3_K": 1.65, "heat_carriers": {"median_free_path_nm": 8.3, "median_speed_km_per_s": 1.7, "median_lifetime_ps": 4.6, "percent_of_heat_capacity_that_carries_half_the_heat": 2.3}, "heat_carriers_along_the_best_direction": {"median_speed_km_per_s": 1.6, "median_lifetime_ps": 3.6, "percent_of_heat_capacity_that_carries_half_the_heat": 2.9}, "heat_carriers_along_the_worst_direction": {"median_speed_km_per_s": 1.2, "median_lifetime_ps": 18, "percent_of_heat_capacity_that_carries_half_the_heat": 0.13}, "frequency_below_which_heat_is_carried_cm-1": {"50%": 43, "90%": 98}, "percent_of_heat_by_frequency_cm-1": {"0 to 20": 21, "20 to 40": 26, "40 to 60": 24, "60 to 80": 15, "80 to 100": 5, "100 to 120": 3, "120 to 140": 1, "140 to 160": 0, "over 160": 5}, "percent_of_heat_by_branch": {"1": 19, "2": 21, "3": 19, "4": 7, "5": 4, "6": 8, "7 to 30": 21}, "modes_that_carry_the_most_heat": [{"branch": 3, "at": "q = (1/5, 0, 0)", "equivalent_wavevectors": 2, "frequency_cm-1": 12, "speed_km_per_s": 2.4, "lifetime_ps": 69, "percent_of_heat": 1.9}, {"branch": 3, "at": "q = (0, 0, 1/7)", "equivalent_wavevectors": 2, "frequency_cm-1": 15, "speed_km_per_s": 3.0, "lifetime_ps": 35, "percent_of_heat": 1.6}, {"branch": 2, "at": "q = (1/5, 1/15, 0)", "equivalent_wavevectors": 4, "frequency_cm-1": 18, "speed_km_per_s": 2.5, "lifetime_ps": 20, "percent_of_heat": 1.3}, {"branch": 3, "at": "q = (0, 1/15, 0)", "equivalent_wavevectors": 2, "frequency_cm-1": 28, "speed_km_per_s": 4.5, "lifetime_ps": 10, "percent_of_heat": 1.3}, {"branch": 3, "at": "q = (1/5, 1/15, 0)", "equivalent_wavevectors": 4, "frequency_cm-1": 30, "speed_km_per_s": 4.2, "lifetime_ps": 7.5, "percent_of_heat": 1.3}, {"branch": 2, "at": "q = (0, 0, 1/7)", "equivalent_wavevectors": 2, "frequency_cm-1": 14, "speed_km_per_s": 2.5, "lifetime_ps": 34, "percent_of_heat": 1.1}, {"branch": 2, "at": "q = (1/5, 0, 0)", "equivalent_wavevectors": 2, "frequency_cm-1": 9, "speed_km_per_s": 2.0, "lifetime_ps": 55, "percent_of_heat": 1.1}, {"branch": 1, "at": "q = (1/5, 0, 0)", "equivalent_wavevectors": 2, "frequency_cm-1": 8, "speed_km_per_s": 1.7, "lifetime_ps": 77, "percent_of_heat": 1.0}], "heat_capacity_weighted_anharmonic_linewidth_percent_of_frequency": 6.2, "cubic_forces_at_classical_thermal_displacements_percent_of_harmonic": 17, "four_phonon_percent_of_heat_carrying_phonons_scattering": 18, "tunnelling_percent_of_conductivity": 16}, "structure": {"cell": {"a": 13.73, "b": 3.672, "c": 9.455, "beta": 95.85}, "sites": [["As", "4i", 0.1076, 0, 0.4223], ["As", "4i", 0.2938, 0, 0.8689], ["Se", "4i", 0.2672, 0, 0.3302], ["Se", "4i", 0.4758, 0, 0.7204], ["S", "4i", 0.1431, 0, 0.9568]], "relaxed_in": "r²SCAN+rVV10", "starting_structure": "a calculated one, made by putting other elements into a structure from the Materials Project or the Crystallography Open Database and relaxing it with the learned potential PET-OMat"}, "ground_state": {"method": "r²SCAN+rVV10", "program": "dft", "energy_above_hull_meV_per_atom": 36, "magnetic_order": "none"}, "notes_on_the_results": {"notes": ["The direction of the lowest principal value lies 24° from the normal to b and c.", "Across weak bonds the value is the least sure: in three layered crystals, other random supercells moved it by 11 to 24%, and the ratio of the best direction to the worst by up to 37%. The middle principal value, 0.85, may be too high, since 23% of it is tunnelling between modes, which this method overestimates across weakly bound chains or molecules.", "The conductivity would be 23% higher without four-phonon scattering, and 2% lower in the relaxation-time approximation.", "Our own correction for the longest sound waves, which phono3py's mesh samples poorly, gives 8% of the conductivity.", "Tunnelling isn't calculated again for the mean values without four-phonon scattering, with one isotope of each element and in grains, but is held at 0.22 W/(m K).", "By the fitted force constants, the lowest optical mode at Γ is 41 cm⁻¹, moving the atoms mostly along a, with 58% of its kinetic energy on Se (31% on Se2 and 27% on Se1) and 38% on As (34% on As1); and the lowest mode of the waves that double the cell, at q = (0, 0, 1/2), is 24 cm⁻¹, moving the atoms mostly along a, with 55% of its kinetic energy on Se (28% on Se1 and 27% on Se2) and 40% on As (33% on As1). Under 40 cm⁻¹ the fit can be off by tens of cm⁻¹, and can hide a weak instability.", "At 300 K its phonons are strongly damped. Heat then also shifts their frequencies, which is left out, and can change the value by a third or more.", "A separate calculation of its harmonic spectrum, by frozen waves, found no imaginary mode at its own wavevectors.", "The remaining notes are on the crystal's structure and ground state.", "Another structure of this formula, one from our own calculations in space group P1, whose strongest bonds, judged by their lengths, form layers, lies 34 meV per atom below the crystal.", "At its size, the gap in r²SCAN+rVV10 is typically 20 to 40% too narrow, by our tests, and can be under half the real one."]}, "run_times": {"this_property": ["Drawing of randomly displaced supercells: 1 s on 4 vCPUs (Intel Xeon).", "r²SCAN+rVV10 single point, 128 runs: from 8 s (40 atoms, 5 k-points) to 58 s (50 atoms, 24 k-points) on 16 vCPUs (AMD EPYC), summing to 36 min.", "r²SCAN+rVV10 single point, 18 runs (30 atoms, 2×2×2 k-mesh): 19 to 28 s each on 4 vCPUs (AMD EPYC), summing to 7.2 min.", "r²SCAN DFPT permittivity and Born charges with their ground state (10 atoms, 108 k-points, 525-point k-mesh for the density and further k-points of its own for the field's response): 2.8 min on 16 vCPUs (AMD EPYC).", "phono3py and FourPhonon, phonon Boltzmann transport with three-phonon scattering and randomly sampled four-phonon processes, after a fit of force constants to given forces (10 atoms, 1,050 three-phonon q-points): 6.4 min on 16 vCPUs (AMD EPYC).", "Together these used 12 vCPU-hours."]}}